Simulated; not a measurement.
{"material": "amorphous Ni₅₀Ta₅₀", "nominal_atomic_percent": {"Ni": 50.0, "Ta": 50.0}, "how_its_cells_were_made": "The learned potential PET-MAD-S 1.6 cooled 6 melts of about 100 atoms (starting temperature 2200 to 2400 K) at 18 to 19 K/ps, with its pressure corrected to DFT's, to 45% of their starting temperature, and then to 300 K in a few ps. VASP, in r²SCAN at one k-point, without spin, then relaxed each glass's atoms and volume at 0 K. So fast a quench leaves more disorder than a real glass has, and the composition may really crystallise or unmix.", "cell": "Number 2 of 6. One cell's values scatter about the glass's.", "atoms_in_the_cell": {"Ni": 50, "Ta": 50}, "structure": {"method": "A learned potential's quench, relaxed in r²SCAN by VASP.", "cubic_cell_side_angstrom": 11.284, "positions_angstrom": {"Ni": [[4.33, 10.63, 4.28], [7.46, 10.47, 8.59], [5.66, 6.81, 5.48], [5.78, 0.95, 0.58], [9.49, 7.28, 2.82], [3.38, 6.2, 6.0], [0.14, 11.05, 2.77], [5.14, 2.64, 2.2], [2.68, 9.29, 2.9], [6.82, 7.97, 9.36], [0.24, 0.64, 7.34], [6.64, 3.07, 7.98], [0.26, 7.14, 8.18], [0.51, 3.93, 2.06], [7.38, 8.56, 2.35], [8.02, 0.23, 5.23], [10.19, 9.18, 1.46], [5.42, 10.13, 1.94], [2.41, 6.92, 4.03], [11.16, 10.0, 5.22], [2.4, 9.16, 9.63], [1.94, 1.77, 6.02], [1.66, 8.51, 5.71], [6.5, 9.6, 4.35], [0.85, 6.13, 5.98], [10.0, 10.9, 9.05], [3.02, 3.79, 6.58], [6.51, 2.18, 5.62], [0.18, 5.91, 3.55], [3.95, 2.39, 11.14], [4.4, 1.97, 7.08], [10.52, 3.7, 0.01], [10.56, 0.05, 0.27], [8.82, 9.93, 10.74], [0.23, 4.45, 9.16], [3.62, 8.83, 0.51], [7.06, 6.05, 2.09], [9.16, 4.73, 2.89], [9.42, 10.22, 6.8], [9.75, 5.49, 5.07], [10.15, 5.46, 7.4], [10.67, 3.44, 4.18], [7.45, 2.31, 1.52], [2.74, 7.79, 7.8], [1.1, 11.18, 9.69], [5.14, 6.65, 7.83], [8.46, 2.05, 3.73], [1.27, 1.88, 3.44], [11.02, 9.0, 10.25], [6.52, 3.01, 10.55]], "Ta": [[10.95, 1.94, 9.59], [6.4, 10.07, 10.94], [8.31, 1.23, 10.55], [1.26, 7.08, 10.47], [9.14, 8.41, 8.62], [8.81, 1.27, 7.55], [10.93, 6.04, 1.16], [3.93, 6.67, 10.08], [2.08, 4.36, 10.87], [2.71, 6.47, 1.58], [8.49, 7.62, 0.34], [8.83, 3.66, 8.91], [1.4, 1.58, 0.55], [3.38, 0.41, 2.1], [9.78, 6.03, 9.89], [8.56, 3.55, 5.87], [4.41, 5.23, 3.64], [2.87, 3.44, 2.1], [4.84, 8.07, 3.25], [4.17, 8.71, 5.92], [4.49, 3.93, 9.13], [1.98, 11.0, 4.67], [5.65, 7.46, 0.7], [5.74, 11.22, 6.42], [7.25, 8.81, 6.53], [2.21, 5.4, 8.1], [5.43, 4.42, 6.25], [0.45, 8.37, 3.31], [11.22, 3.3, 6.9], [5.56, 0.99, 9.12], [1.34, 9.86, 0.74], [5.01, 4.72, 0.67], [7.74, 6.07, 7.22], [6.24, 0.76, 3.42], [1.75, 4.28, 4.53], [4.9, 9.31, 8.6], [7.67, 6.8, 4.34], [6.77, 3.87, 3.57], [0.54, 9.48, 7.75], [3.01, 10.98, 7.5], [10.49, 1.12, 5.03], [8.27, 4.44, 0.6], [2.32, 2.23, 8.71], [10.06, 7.71, 5.94], [4.0, 2.23, 4.53], [8.35, 11.05, 1.78], [6.7, 5.56, 9.8], [3.53, 11.14, 10.59], [9.07, 9.6, 4.04], [10.16, 2.05, 1.95]]}}, "density": {"method": "The volume that VASP's r²SCAN gave after the learned potential's quench.", "known_error": "Against 31 measured amorphous metals it was 3% high on average, and its root-mean-square error in a change was 9%.", "g_per_cm3": 13.8}, "resistivity": {"method": "Calculated by the Kubo–Greenwood formula, in r²SCAN without spin, by our plane-wave PAW DFT code, at 500 eV on a shifted 3×3×3 mesh. The formula's delta function is broadened to a half-width of 0.1 eV at 1/e of its height. The conductivity is averaged over the axes. The structure is VASP's relaxed one, with no thermal motion, so the temperature enters only by the Fermi function. Spin–orbit coupling, localisation beyond the cell, and a real sample's impurities, voids and surfaces are left out.", "known_error": "It narrowly missed our bar on 93 measured amorphous metals with under 40% of Mn, Fe and Co. It was about 10% low on average, and the root-mean-square error of the logarithm was 26% (32% among films), against 53% for one constant. By a split made afterwards, the 71 that are based on transition metals give 21% against 28%, with 83% of clearly different pairs in the right order, where our bar is 85%. All ten that measure over 300 µΩ cm came out at 0.4 to 0.7 of that. Only one of the 93 held nitrogen, and none was a boride or phosphide of an early transition metal.", "cautions": ["Some of these results are doubtful; see the notes after them."], "at_300_k_microohm_cm": 169.0, "at_other_broadenings_microohm_cm": {"0.05 eV": 172.0, "0.2 eV": 167.0, "0.4 eV": 163.0}, "notes_on_the_results": {"cautions": ["In this cell, Bragg reflections are stronger than in most of our glasses, and such partial order can lower the resistivity.", "Among the checked alloys that were calculated at 100 to 200 µΩ cm, one constant did as well as this method (22%), so a small difference from another such alloy may not be real."]}}, "density_of_states": {"method": "Our sums over the same levels, in r²SCAN without spin, by our plane-wave PAW DFT code, each broadened by exp(−x²/s²) with s = 0.15 eV, and counting both spins.", "known_error": "It wasn't checked against measurements. A measured Sommerfeld coefficient is larger than the bare one, by the electrons' coupling to vibrations and spins.", "at_the_fermi_level_per_ev_and_atom": 0.79}, "run_times": ["r²SCAN ground state and Kubo–Greenwood sums in our DFT code (100 atoms): 350 s on 16 vCPUs (AMD EPYC)."]}